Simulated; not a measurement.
{"series": "Core levels after adsorption of HfCp2Cl2 on the close-packed faces of bare metals", "what_changes": "the metal", "about": "These values are gathered from the members' own records, and the series may have further members that aren't given here. A pair of members is compared in the methods that have both. The methods disagree on it if two put it in opposite orders, each by more than any stated margin, and it's otherwise too close to tell if one is within that margin. Signs are counted likewise. A percentage is null where the mean size is within the margin. Agreement between methods doesn't show that they're right.", "quantities": [{"quantity": "Hf 4f7/2 binding energy from the Fermi level, in eV", "methods_and_checks": ["Plane-wave PAW DFT in VASP 6.6.1, as the difference of total energies with and without a core hole, corrected on a surface for the hole's periodic images. Each functional takes the same structure, which r²SCAN+rVV10 in our DFT code relaxed, mostly from a learned potential's proposal. Each element's binding energies are tied to one measured line, so the functionals' agreement on their size shows little, and it's their changes between members that test them. The runs have a frozen core, and on our test molecules r²SCAN's 2p shifts of Al, Si, P and S were on average 6 to 7% larger than all-electron PySCF's, by up to 0.6 eV, and some metals' were off by as large a share or more. A small shift whose initial- and final-state parts nearly cancel can be off by a larger one. A member with unlike atoms of an element gives the sort that its note names. Unless the quantity names an element, that atom can be of another element from one member to the next, as the one that binds comes first. Outside metals each face has its own zero, its vacuum level, so a change of binding energy between faces includes that of their potentials, and spectra wouldn't show it as it stands. Members can differ in their site and coverage, and their own records have the known errors."], "members": [{"member": "bare Co(0001)", "note": "4f7/2 of Hf in HfCp2Cl2, bonded to 10 C and 2 Cl, and to 2 Co of the surface; its sort is unchecked against measurements", "r²SCAN": 16.47, "RPBE": 16.3, "PBEsol": 16.18}, {"member": "bare Cu(111)", "note": "4f7/2 of Hf in HfCp2Cl2, bonded to 2 Cl and 10 C; its own record has a doubt; its sort is unchecked against measurements", "r²SCAN": 16.35, "RPBE": 16.17, "PBEsol": 16.04}, {"member": "bare Mo(110)", "note": "4f7/2 of Hf in HfCp2Cl2, bonded to 10 C and 2 Cl, and to 2 Mo of the surface; its sort is unchecked against measurements", "r²SCAN": 16.36, "RPBE": 16.18, "PBEsol": 16.09}, {"member": "bare Ru(0001)", "note": "4f7/2 of Hf in HfCp2Cl2, bonded to H, 6 C and 2 Cl, and to 3 Ru of the surface; its own record has a doubt; its sort is unchecked against measurements", "r²SCAN": 15.52, "RPBE": 15.4, "PBEsol": 15.32}], "agreement": {"margin": 0.1, "all methods": {"on_each_member's_sign": {"agree": 4, "disagree": 0}, "on_each_pair's_order": {"agree": 4, "disagree": 0, "too_close_to_tell": 2}}, "RPBE against r²SCAN": {"on_each_member's_sign": {"agree": 4, "disagree": 0}, "on_each_pair's_order": {"agree": 5, "disagree": 0, "too_close_to_tell": 1}, "mean_difference": -0.162, "mean_absolute_difference_as_percent_of_the_mean_size": 1.0, "mean_absolute_difference_in_changes_between_members_as_percent_of_their_mean_size": 6.6}, "PBEsol against r²SCAN": {"on_each_member's_sign": {"agree": 4, "disagree": 0}, "on_each_pair's_order": {"agree": 4, "disagree": 0, "too_close_to_tell": 2}, "mean_difference": -0.268, "mean_absolute_difference_as_percent_of_the_mean_size": 1.7, "mean_absolute_difference_in_changes_between_members_as_percent_of_their_mean_size": 12.2}}}, {"quantity": "shift from free HfCp2Cl2's Hf bonded to 2 Cl and 10 C, in eV", "methods_and_checks": ["Plane-wave PAW DFT in VASP 6.6.1, as the difference of total energies with and without a core hole, corrected on a surface for the hole's periodic images. Each functional takes the same structure, which r²SCAN+rVV10 in our DFT code relaxed, mostly from a learned potential's proposal. Each element's binding energies are tied to one measured line, so the functionals' agreement on their size shows little, and it's their changes between members that test them. The runs have a frozen core, and on our test molecules r²SCAN's 2p shifts of Al, Si, P and S were on average 6 to 7% larger than all-electron PySCF's, by up to 0.6 eV, and some metals' were off by as large a share or more. A small shift whose initial- and final-state parts nearly cancel can be off by a larger one. A member with unlike atoms of an element gives the sort that its note names. Unless the quantity names an element, that atom can be of another element from one member to the next, as the one that binds comes first. Outside metals each face has its own zero, its vacuum level, so a change of binding energy between faces includes that of their potentials, and spectra wouldn't show it as it stands. Members can differ in their site and coverage, and their own records have the known errors."], "members": [{"member": "bare Co(0001)", "note": "4f7/2 of Hf in HfCp2Cl2, bonded to 10 C and 2 Cl, and to 2 Co of the surface; counted from free HfCp2Cl2's Hf bonded to 2 Cl and 10 C; its sort is unchecked against measurements", "r²SCAN": -0.73, "RPBE": -0.86, "PBEsol": -0.66}, {"member": "bare Cu(111)", "note": "4f7/2 of Hf in HfCp2Cl2, bonded to 2 Cl and 10 C; counted from free HfCp2Cl2's Hf bonded to 2 Cl and 10 C; its own record has a doubt; its sort is unchecked against measurements", "r²SCAN": -1.0, "RPBE": -1.16, "PBEsol": -0.99}, {"member": "bare Mo(110)", "note": "4f7/2 of Hf in HfCp2Cl2, bonded to 10 C and 2 Cl, and to 2 Mo of the surface; counted from free HfCp2Cl2's Hf bonded to 2 Cl and 10 C; its sort is unchecked against measurements", "r²SCAN": -1.21, "RPBE": -1.32, "PBEsol": -1.12}, {"member": "bare Ru(0001)", "note": "4f7/2 of Hf in HfCp2Cl2, bonded to H, 6 C and 2 Cl, and to 3 Ru of the surface; counted from free HfCp2Cl2's Hf bonded to 2 Cl and 10 C; its own record has a doubt; its sort is unchecked against measurements", "r²SCAN": -1.65, "RPBE": -1.67, "PBEsol": -1.46}], "agreement": {"margin": 0.1, "all methods": {"on_each_member's_sign": {"agree": 4, "disagree": 0}, "on_each_pair's_order": {"agree": 6, "disagree": 0}}, "RPBE against r²SCAN": {"on_each_member's_sign": {"agree": 4, "disagree": 0}, "on_each_pair's_order": {"agree": 6, "disagree": 0}, "mean_difference": -0.105, "mean_absolute_difference_as_percent_of_the_mean_size": 9.2, "mean_absolute_difference_in_changes_between_members_as_percent_of_their_mean_size": 14.8}, "PBEsol against r²SCAN": {"on_each_member's_sign": {"agree": 4, "disagree": 0}, "on_each_pair's_order": {"agree": 6, "disagree": 0}, "mean_difference": 0.09, "mean_absolute_difference_as_percent_of_the_mean_size": 7.8, "mean_absolute_difference_in_changes_between_members_as_percent_of_their_mean_size": 18.9}}}, {"quantity": "Cl 2p3/2 binding energy from the Fermi level, in eV", "methods_and_checks": ["Plane-wave PAW DFT in VASP 6.6.1, as the difference of total energies with and without a core hole, corrected on a surface for the hole's periodic images. Each functional takes the same structure, which r²SCAN+rVV10 in our DFT code relaxed, mostly from a learned potential's proposal. Each element's binding energies are tied to one measured line, so the functionals' agreement on their size shows little, and it's their changes between members that test them. The runs have a frozen core, and on our test molecules r²SCAN's 2p shifts of Al, Si, P and S were on average 6 to 7% larger than all-electron PySCF's, by up to 0.6 eV, and some metals' were off by as large a share or more. A small shift whose initial- and final-state parts nearly cancel can be off by a larger one. A member with unlike atoms of an element gives the sort that its note names. Unless the quantity names an element, that atom can be of another element from one member to the next, as the one that binds comes first. Outside metals each face has its own zero, its vacuum level, so a change of binding energy between faces includes that of their potentials, and spectra wouldn't show it as it stands. Members can differ in their site and coverage, and their own records have the known errors."], "members": [{"member": "bare Co(0001)", "note": "2p3/2 of Cl in HfCp2Cl2, bonded to Hf, and to 3 Co of the surface; its sort is unchecked against measurements", "r²SCAN": 199.47, "RPBE": 199.44, "PBEsol": 199.44}, {"member": "bare Cu(111)", "note": "2p3/2 of Cl in HfCp2Cl2, bonded to Hf, and to Cu of the surface; its sort is unchecked against measurements", "r²SCAN": 198.91, "RPBE": 198.92, "PBEsol": 198.87}, {"member": "bare Mo(110)", "note": "2p3/2 of Cl in HfCp2Cl2, bonded to Hf, and to 3 Mo of the surface; its sort is unchecked against measurements", "r²SCAN": 199.89, "RPBE": 199.87, "PBEsol": 199.9}, {"member": "bare Ru(0001)", "note": "2p3/2 of Cl in HfCp2Cl2, bonded to Hf, and to Ru of the surface; its own record has a doubt; its sort is unchecked against measurements", "r²SCAN": 198.76, "RPBE": 198.79, "PBEsol": 198.83}], "agreement": {"margin": 0.1, "all methods": {"on_each_member's_sign": {"agree": 4, "disagree": 0}, "on_each_pair's_order": {"agree": 5, "disagree": 0, "too_close_to_tell": 1}}, "RPBE against r²SCAN": {"on_each_member's_sign": {"agree": 4, "disagree": 0}, "on_each_pair's_order": {"agree": 6, "disagree": 0}, "mean_difference": -0.0025, "mean_absolute_difference_as_percent_of_the_mean_size": 0.0, "mean_absolute_difference_in_changes_between_members_as_percent_of_their_mean_size": 5.3}, "PBEsol against r²SCAN": {"on_each_member's_sign": {"agree": 4, "disagree": 0}, "on_each_pair's_order": {"agree": 5, "disagree": 0, "too_close_to_tell": 1}, "mean_difference": 0.0025, "mean_absolute_difference_as_percent_of_the_mean_size": 0.0, "mean_absolute_difference_in_changes_between_members_as_percent_of_their_mean_size": 9.4}}}, {"quantity": "shift from free HfCp2Cl2's Cl bonded to Hf, in eV", "methods_and_checks": ["Plane-wave PAW DFT in VASP 6.6.1, as the difference of total energies with and without a core hole, corrected on a surface for the hole's periodic images. Each functional takes the same structure, which r²SCAN+rVV10 in our DFT code relaxed, mostly from a learned potential's proposal. Each element's binding energies are tied to one measured line, so the functionals' agreement on their size shows little, and it's their changes between members that test them. The runs have a frozen core, and on our test molecules r²SCAN's 2p shifts of Al, Si, P and S were on average 6 to 7% larger than all-electron PySCF's, by up to 0.6 eV, and some metals' were off by as large a share or more. A small shift whose initial- and final-state parts nearly cancel can be off by a larger one. A member with unlike atoms of an element gives the sort that its note names. Unless the quantity names an element, that atom can be of another element from one member to the next, as the one that binds comes first. Outside metals each face has its own zero, its vacuum level, so a change of binding energy between faces includes that of their potentials, and spectra wouldn't show it as it stands. Members can differ in their site and coverage, and their own records have the known errors."], "members": [{"member": "bare Co(0001)", "note": "2p3/2 of Cl in HfCp2Cl2, bonded to Hf, and to 3 Co of the surface; counted from free HfCp2Cl2's Cl bonded to Hf; its sort is unchecked against measurements", "r²SCAN": 0.29, "RPBE": 0.08, "PBEsol": 0.27}, {"member": "bare Cu(111)", "note": "2p3/2 of Cl in HfCp2Cl2, bonded to Hf, and to Cu of the surface; counted from free HfCp2Cl2's Cl bonded to Hf; its sort is unchecked against measurements", "r²SCAN": -0.43, "RPBE": -0.61, "PBEsol": -0.48}, {"member": "bare Mo(110)", "note": "2p3/2 of Cl in HfCp2Cl2, bonded to Hf, and to 3 Mo of the surface; counted from free HfCp2Cl2's Cl bonded to Hf; its sort is unchecked against measurements", "r²SCAN": 0.32, "RPBE": 0.17, "PBEsol": 0.36}, {"member": "bare Ru(0001)", "note": "2p3/2 of Cl in HfCp2Cl2, bonded to Hf, and to Ru of the surface; counted from free HfCp2Cl2's Cl bonded to Hf; its own record has a doubt; its sort is unchecked against measurements", "r²SCAN": -0.38, "RPBE": -0.48, "PBEsol": -0.27}], "agreement": {"margin": 0.1, "all methods": {"on_each_member's_sign": {"agree": 3, "disagree": 0, "too_close_to_tell": 1}, "on_each_pair's_order": {"agree": 4, "disagree": 0, "too_close_to_tell": 2}}, "RPBE against r²SCAN": {"on_each_member's_sign": {"agree": 3, "disagree": 0, "too_close_to_tell": 1}, "on_each_pair's_order": {"agree": 4, "disagree": 0, "too_close_to_tell": 2}, "mean_difference": -0.16, "mean_absolute_difference_as_percent_of_the_mean_size": 45.1, "mean_absolute_difference_in_changes_between_members_as_percent_of_their_mean_size": 12.3}, "PBEsol against r²SCAN": {"on_each_member's_sign": {"agree": 4, "disagree": 0}, "on_each_pair's_order": {"agree": 4, "disagree": 0, "too_close_to_tell": 2}, "mean_difference": 0.02, "mean_absolute_difference_as_percent_of_the_mean_size": 15.5, "mean_absolute_difference_in_changes_between_members_as_percent_of_their_mean_size": 18.5}}}, {"quantity": "C 1s binding energy from the Fermi level, in eV", "methods_and_checks": ["Plane-wave PAW DFT in VASP 6.6.1, as the difference of total energies with and without a core hole, corrected on a surface for the hole's periodic images. Each functional takes the same structure, which r²SCAN+rVV10 in our DFT code relaxed, mostly from a learned potential's proposal. Each element's binding energies are tied to one measured line, so the functionals' agreement on their size shows little, and it's their changes between members that test them. The runs have a frozen core, and on our test molecules r²SCAN's 2p shifts of Al, Si, P and S were on average 6 to 7% larger than all-electron PySCF's, by up to 0.6 eV, and some metals' were off by as large a share or more. A small shift whose initial- and final-state parts nearly cancel can be off by a larger one. A member with unlike atoms of an element gives the sort that its note names. Unless the quantity names an element, that atom can be of another element from one member to the next, as the one that binds comes first. Outside metals each face has its own zero, its vacuum level, so a change of binding energy between faces includes that of their potentials, and spectra wouldn't show it as it stands. Members can differ in their site and coverage, and their own records have the known errors."], "members": [{"member": "bare Co(0001)", "note": "1s of C in HfCp2Cl2, bonded to H, 2 C and Hf; its own record has a doubt; its sort is unchecked against measurements. With a hole in every cell the work function is under 2 eV, so the species probably draws too many electrons.", "r²SCAN": 285.11, "RPBE": 285.04, "PBEsol": 285.08}, {"member": "bare Cu(111)", "note": "1s of C in HfCp2Cl2, bonded to H, 2 C and Hf; its sort is unchecked against measurements", "r²SCAN": 284.86, "RPBE": 284.82, "PBEsol": 284.81}, {"member": "bare Mo(110)", "note": "1s of C in HfCp2Cl2, bonded to H, 2 C and Hf; its own record has a doubt; its sort is unchecked against measurements", "r²SCAN": 285.16, "RPBE": 285.09, "PBEsol": 285.15}, {"member": "bare Ru(0001)", "note": "1s of C in HfCp2Cl2, bonded to H and 2 C, and to Ru of the surface; its own record has a doubt; its sort is unchecked against measurements", "r²SCAN": 284.18, "RPBE": 284.19, "PBEsol": 284.28}], "agreement": {"margin": 0.1, "all methods": {"on_each_member's_sign": {"agree": 4, "disagree": 0}, "on_each_pair's_order": {"agree": 5, "disagree": 0, "too_close_to_tell": 1}}, "RPBE against r²SCAN": {"on_each_member's_sign": {"agree": 4, "disagree": 0}, "on_each_pair's_order": {"agree": 5, "disagree": 0, "too_close_to_tell": 1}, "mean_difference": -0.0425, "mean_absolute_difference_as_percent_of_the_mean_size": 0.0, "mean_absolute_difference_in_changes_between_members_as_percent_of_their_mean_size": 8.5}, "PBEsol against r²SCAN": {"on_each_member's_sign": {"agree": 4, "disagree": 0}, "on_each_pair's_order": {"agree": 5, "disagree": 0, "too_close_to_tell": 1}, "mean_difference": 0.0025, "mean_absolute_difference_as_percent_of_the_mean_size": 0.0, "mean_absolute_difference_in_changes_between_members_as_percent_of_their_mean_size": 14.7}}}, {"quantity": "shift from free HfCp2Cl2's C bonded to H, 2 C and Hf, in eV", "methods_and_checks": ["Plane-wave PAW DFT in VASP 6.6.1, as the difference of total energies with and without a core hole, corrected on a surface for the hole's periodic images. Each functional takes the same structure, which r²SCAN+rVV10 in our DFT code relaxed, mostly from a learned potential's proposal. Each element's binding energies are tied to one measured line, so the functionals' agreement on their size shows little, and it's their changes between members that test them. The runs have a frozen core, and on our test molecules r²SCAN's 2p shifts of Al, Si, P and S were on average 6 to 7% larger than all-electron PySCF's, by up to 0.6 eV, and some metals' were off by as large a share or more. A small shift whose initial- and final-state parts nearly cancel can be off by a larger one. A member with unlike atoms of an element gives the sort that its note names. Unless the quantity names an element, that atom can be of another element from one member to the next, as the one that binds comes first. Outside metals each face has its own zero, its vacuum level, so a change of binding energy between faces includes that of their potentials, and spectra wouldn't show it as it stands. Members can differ in their site and coverage, and their own records have the known errors."], "members": [{"member": "bare Co(0001)", "note": "1s of C in HfCp2Cl2, bonded to H, 2 C and Hf; counted from free HfCp2Cl2's C bonded to H, 2 C and Hf; its own record has a doubt; its sort is unchecked against measurements. With a hole in every cell the work function is under 2 eV, so the species probably draws too many electrons.", "r²SCAN": -0.41, "RPBE": -0.61, "PBEsol": -0.43}, {"member": "bare Cu(111)", "note": "1s of C in HfCp2Cl2, bonded to H, 2 C and Hf; counted from free HfCp2Cl2's C bonded to H, 2 C and Hf; its sort is unchecked against measurements", "r²SCAN": -0.83, "RPBE": -1.0, "PBEsol": -0.88}, {"member": "bare Mo(110)", "note": "1s of C in HfCp2Cl2, bonded to H, 2 C and Hf; counted from free HfCp2Cl2's C bonded to H, 2 C and Hf; its own record has a doubt; its sort is unchecked against measurements", "r²SCAN": -0.75, "RPBE": -0.9, "PBEsol": -0.73}, {"member": "bare Ru(0001)", "note": "1s of C in HfCp2Cl2, bonded to H and 2 C, and to Ru of the surface; counted from free HfCp2Cl2's C bonded to H, 2 C and Hf; its own record has a doubt; its sort is unchecked against measurements", "r²SCAN": -1.31, "RPBE": -1.37, "PBEsol": -1.16}], "agreement": {"margin": 0.1, "all methods": {"on_each_member's_sign": {"agree": 4, "disagree": 0}, "on_each_pair's_order": {"agree": 5, "disagree": 0, "too_close_to_tell": 1}}, "RPBE against r²SCAN": {"on_each_member's_sign": {"agree": 4, "disagree": 0}, "on_each_pair's_order": {"agree": 5, "disagree": 0, "too_close_to_tell": 1}, "mean_difference": -0.145, "mean_absolute_difference_as_percent_of_the_mean_size": 17.6, "mean_absolute_difference_in_changes_between_members_as_percent_of_their_mean_size": 15.8}, "PBEsol against r²SCAN": {"on_each_member's_sign": {"agree": 4, "disagree": 0}, "on_each_pair's_order": {"agree": 5, "disagree": 0, "too_close_to_tell": 1}, "mean_difference": 0.025, "mean_absolute_difference_as_percent_of_the_mean_size": 7.3, "mean_absolute_difference_in_changes_between_members_as_percent_of_their_mean_size": 23.0}}}, {"quantity": "shift from the substrate's own line, of a surface atom that the species has changed, in eV", "methods_and_checks": ["Plane-wave PAW DFT in VASP 6.6.1, as the difference of total energies with and without a core hole, corrected on a surface for the hole's periodic images. Each functional takes the same structure, which r²SCAN+rVV10 in our DFT code relaxed, mostly from a learned potential's proposal. Each element's binding energies are tied to one measured line, so the functionals' agreement on their size shows little, and it's their changes between members that test them. The runs have a frozen core, and on our test molecules r²SCAN's 2p shifts of Al, Si, P and S were on average 6 to 7% larger than all-electron PySCF's, by up to 0.6 eV, and some metals' were off by as large a share or more. A small shift whose initial- and final-state parts nearly cancel can be off by a larger one. A member with unlike atoms of an element gives the sort that its note names. Unless the quantity names an element, that atom can be of another element from one member to the next, as the one that binds comes first. Outside metals each face has its own zero, its vacuum level, so a change of binding energy between faces includes that of their potentials, and spectra wouldn't show it as it stands. Members can differ in their site and coverage, and their own records have the known errors."], "members": [{"member": "bare Co(0001)", "note": "2p3/2 of surface Co bonded to 9 Co, and to Cl and Hf of the species; its own record has a doubt; its sort is unchecked against measurements", "r²SCAN": -0.13, "RPBE": -0.2, "PBEsol": -0.22}, {"member": "bare Cu(111)", "note": "2p3/2 of surface Cu bonded to 9 Cu, and to Cl of the species; its sort is unchecked against measurements", "r²SCAN": -0.25, "RPBE": -0.26, "PBEsol": -0.26}, {"member": "bare Mo(110)", "note": "3d5/2 of surface Mo bonded to 10 Mo, and to Cl and Hf of the species; its sort is unchecked against measurements", "r²SCAN": -0.13, "RPBE": -0.13, "PBEsol": -0.13}, {"member": "bare Ru(0001)", "note": "3d5/2 of surface Ru bonded to 9 Ru, and to 2 C of the species; its own record has a doubt; its sort is unchecked against measurements", "r²SCAN": -0.28, "RPBE": -0.25, "PBEsol": -0.25}], "agreement": {"margin": 0.1, "all methods": {"on_each_member's_sign": {"agree": 4, "disagree": 0}, "on_each_pair's_order": {"agree": 2, "disagree": 0, "too_close_to_tell": 4}}, "RPBE against r²SCAN": {"on_each_member's_sign": {"agree": 4, "disagree": 0}, "on_each_pair's_order": {"agree": 2, "disagree": 0, "too_close_to_tell": 4}, "mean_difference": -0.0125, "mean_absolute_difference_as_percent_of_the_mean_size": 13.9, "mean_absolute_difference_in_changes_between_members_as_percent_of_their_mean_size": null}, "PBEsol against r²SCAN": {"on_each_member's_sign": {"agree": 4, "disagree": 0}, "on_each_pair's_order": {"agree": 2, "disagree": 0, "too_close_to_tell": 4}, "mean_difference": -0.0175, "mean_absolute_difference_as_percent_of_the_mean_size": 16.5, "mean_absolute_difference_in_changes_between_members_as_percent_of_their_mean_size": null}}}]}